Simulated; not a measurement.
{"formula": "Ca2LuNbO6", "space_group": "P2_1/c", "property": "relaxed structure and formation energy", "method": {"name": "r²SCAN", "program": "dft", "known_error": "On oxides and halides in our tests, it missed measured formation enthalpies by 0.07 eV per atom and volumes by 1% on average. Its competing phases and elements may have used any of our builds. Put on one zero, their energies agreed within 0.13 meV per atom in nine of ten, but about one magnetic run in fifty ended in another state."}, "notes": ["A learned potential took the relaxation's first steps, and DFT finished it. No distortion of lower symmetry was looked for, except any that an order of spins or orbitals brings, so the crystal may be unstable against one.", "The hull is built from a list of measured and predicted phases of these elements, in the same method. Most of those were relaxed by a learned potential and then loosely by DFT, which in a few left the potential's cell as it was.", "In our tests the cohesive energies of 22 transition metals missed by 0.4 eV per atom on average, and a compound carries its elements' errors in proportion.", "A label such as O1 counts that element's sites, in the structure's order.", "The formation energy is relative to fcc Ca, hcp Lu (ferromagnetic in r²SCAN, unlike the real metal; the moments lower that metal by about 25 meV per Lu atom), bcc Nb and O₂ molecules.", "In a wide-gap oxide of Ti, V, Nb, Ta, Mo or W, the gap in r²SCAN is typically 0 to 15% below the measured edge of absorption, by our tests."], "caution": "Some of these results are doubtful; see the notes after them.", "structure": {"cell": {"a": 5.552, "b": 5.766, "c": 9.719, "beta": 124.76}, "sites": [["Ca", "4e", 0.2623, 0.054, 0.7477], ["Lu", "2a", 0, 0, 0], ["Nb", "2d", 0.5, 0, 0.5], ["O", "4e", 0.1546, 0.0432, 0.2634], ["O", "4e", 0.2637, 0.6876, 0.0538], ["O", "4e", 0.3785, 0.213, 0.0617]], "relaxed_in": "r²SCAN", "before_relaxation": {"source": "a calculated one from the Open Quantum Materials Database", "space_group": "P2_1/c", "cell": {"a": 5.547, "b": 5.764, "c": 9.714, "beta": 124.82}, "sites": [["Ca", "4e", 0.2609, 0.0542, 0.7471], ["Lu", "2a", 0, 0, 0], ["Nb", "2d", 0.5, 0, 0.5], ["O", "4e", 0.1503, 0.0445, 0.2609], ["O", "4e", 0.2591, 0.6874, 0.0541], ["O", "4e", 0.3793, 0.2088, 0.0624]]}}, "values": {"formation_energy_eV_per_atom": -3.402, "energy_above_hull_meV_per_atom": 0, "cohesive_energy_eV_per_atom": 6.6, "band_gap_eV": 3.79, "gap_is_direct": true, "least_direct_gap_eV": 3.79, "density_g_per_cm3": 5.77, "volume_Å3_per_atom": 12.78, "magnetic_order": "none", "dimensions_of_bonding": 3, "is_polar": false, "nearest_neighbours_Å": {"Nb–O": 1.99, "Lu–O": 2.19, "Ca–O": 2.32}, "neighbours": {"Ca": "8 O at 2.32 to 2.89 Å [1 more O at 3.35 Å]", "Lu": "6 O (2 at 2.19 and 4 at 2.20 Å) [LuO₆ octahedron, angles 87 to 93°]", "Nb": "6 O (2 at 1.99 and 4 at 2.00 Å) [NbO₆ octahedron]", "O1": "1 Nb at 2.00 Å, 1 Lu at 2.20 Å and 2 Ca at 2.32 and 2.42 Å", "O2": "1 Nb at 1.99 Å, 1 Lu at 2.19 Å and 3 Ca (1 at 2.35, 1 at 2.66 and 1 at 2.82 Å)", "O3": "1 Nb at 2.00 Å, 1 Lu at 2.20 Å and 3 Ca (1 at 2.36, 1 at 2.61 and 1 at 2.89 Å)"}, "shortest_distances_of_other_pairs_Å": {"Ca–Lu": 3.25, "Ca–Nb": 3.27, "Ca–Ca": 3.89, "Lu–Nb": 3.99}, "lowest_mixture_of_other_formulas": [{"formula": "Ca4Nb2O9", "space_group": "P2_1/c", "share_of_atoms": 0.75, "formation_energy_eV_per_atom": -3.243, "structure_is_from": "the Materials Project"}, {"formula": "Lu2O3", "space_group": "Ia-3", "share_of_atoms": 0.25, "formation_energy_eV_per_atom": -3.86, "structure_is_from": "the Materials Project"}], "energy_above_that_mixture_meV_per_atom": -5}, "notes_on_the_results": {"notes": ["Through its 8 O, Ca shares faces with 1 Lu and 1 Nb, edges with 4 Ca, 2 Lu and 2 Nb, and corners with 6 Ca, 1 Lu and 1 Nb. Through its 6 O, Lu shares faces with 2 Ca, edges with 4 Ca, and corners with 2 Ca and 6 Nb. Through its 6 O, Nb shares faces with 2 Ca, edges with 4 Ca, and corners with 2 Ca and 6 Lu.", "Learned potentials relaxed some other structures of this formula and put them higher, and DFT didn't calculate them, so one may still be lower. The nearest is in space group Pc, and is estimated to lie about 40 meV per atom higher.", "The relaxed crystal is itself among the listed phases, one from OQMD.", "No moments survive from a start with parallel spins.", "The band gap is direct, at Γ."]}, "run_times": {"relaxation_and_ground_state": ["r²SCAN single point (20 atoms, 36 k-points, spin-polarised): 22 s on 4 vCPUs (AMD EPYC).", "r²SCAN single point (20 atoms, 150 k-points): 10 s on 16 vCPUs (AMD EPYC).", "r²SCAN relaxation (20 atoms, 36 k-points, 5 steps): 9 s on 16 vCPUs (AMD EPYC).", "r²SCAN single point with band energies (20 atoms, 36 k-points, bands at 96 k-points): 18 s on 16 vCPUs (AMD EPYC).", "r²SCAN single point with band energies (20 atoms, 36 k-points, bands at 21 k-points): 38 s on 4 vCPUs (Intel Xeon).", "Together these used 14 vCPU-minutes."]}}